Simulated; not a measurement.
{"material": "amorphous Si₇₃Mg₁₅Y₁₂ oxide", "family": "silicate glasses and oxynitrides", "design": {"base": "Si", "second": "Y", "second_percent": 12, "third": "Mg", "third_percent": 15, "fourth": null, "fourth_percent": 0, "nitrogen": 0}, "nominal_atomic_percent": {"Mg": 5.38, "O": 64.16, "Si": 26.16, "Y": 4.3}, "method": "One cell of this glass, which learned potentials quenched from the melt and DFT then relaxed. One cell's values scatter about the glass's. Springs kept the hot anions from pairing. So fast a quench leaves more disorder than a real glass has, and the composition may really crystallise or unmix. VASP then calculated the cells in r²SCAN+rVV10 at one k-point, without spin. A cell counts as relaxed if no force is over 0.15 eV/Å. A learned potential proposes how the ions follow a strain or a field, and directions in which it slides are pinned. That can leave one cell's modulus a fifth too high. The moduli are Voigt's averages, an upper bound. Neighbours are counted within 1.32 times the cation's usual distance to its three nearest anions, and their means are over the cations. The mean bond length averages each kind of bond's median. The formation energy is from the elements' crystals and molecules, whose runs had their own cutoff and k-meshes, with no correction. The electrons' responses are plain r²SCAN's. The spectrum is of independent electrons on a finer mesh, with the empty bands raised by HSE06's shift. Tauc's line is fitted where α is 30,000 to 200,000 per cm, and no gap is given where it ends well below the cells' lowest transitions. The index is at 633 nm, from ε∞ in a finite field, with that spectrum's dispersion.", "check_against_measurements": {"summary": "Against measurements on dense films and bulk glasses of oxides and oxynitrides, this method's mean error, and its root-mean-square error in a change, were: density 1% low and 5% (45 cases); Young's modulus 18% low and 21% (29 cases); index 1% high and 3% (34 cases); dielectric constant κ 3% low and 37% (76 cases); Tauc gap 13% low and 23% (31 cases, and 1 with no value). Over amorphous materials of all sorts, they were 1% high and 2% for 50 bond lengths, and 1% high and 13% for 53 coordination numbers. No formation energy or thermal conductivity was compared.", "properties": {"density": {"bar": "met", "least_change_taken_as_resolved": "12%"}, "Young's modulus": {"bar": "missed, with an error in a change of 21% (23% among films), against a bar of 11% and 64% for predicting no change", "least_change_taken_as_resolved": "26%"}, "refractive index": {"bar": "missed, with an error in a change of 4.1% among films, against a bar of 3.5% and 19% for predicting no change", "least_change_taken_as_resolved": "7%"}, "dielectric constant κ": {"bar": "missed, with an error in a change of 37% (45% among films), against a bar of 15% and 90% for predicting no change", "least_change_taken_as_resolved": "45%"}, "Tauc gap": {"bar": "missed, with an error in a change of 23%, against a bar of 9% and 39% for predicting no change", "least_change_taken_as_resolved": "26%"}, "mean bond length": {"bar": "missed, with an error in a change of 2.7% among films, against a bar of 2% and 22% for predicting no change", "least_change_taken_as_resolved": "4%"}, "mean coordination number": {"bar": "missed, with an error in a change of 13% (15% among films), against a bar of 10% and 69% for predicting no change", "least_change_taken_as_resolved": "17%"}}}, "atoms_in_the_cell": {"Mg": 5, "O": 66, "Si": 26, "Y": 6}, "density_g_per_cm3": 2.958, "youngs_modulus_gpa": 84.411, "mean_coordination": 4.568, "mean_bond_length_angstrom": 1.861, "formation_energy_ev_per_atom": -3.082, "bulk_modulus_gpa": 57.016, "shear_modulus_gpa": 33.677, "failures": [], "structure_from_the_learned_potential": {"cubic_cell_side_angstrom": 11.161, "positions_angstrom": {"Mg": [[2.154, 3.578, 10.17], [9.218, 2.656, 5.267], [6.251, 4.48, 4.041], [2.421, 9.813, 10.926], [3.334, 3.079, 2.789]], "O": [[5.068, 8.232, 5.054], [0.512, 6.345, 3.228], [10.456, 5.003, 8.172], [9.882, 7.372, 7.396], [10.378, 0.772, 8.808], [4.724, 3.399, 4.384], [10.969, 3.259, 6.239], [7.76, 8.386, 10.837], [7.827, 1.759, 9.373], [4.528, 7.368, 9.481], [2.364, 7.707, 10.786], [2.949, 9.664, 6.128], [3.374, 2.939, 0.644], [0.873, 10.545, 4.657], [10.105, 4.504, 1.877], [2.836, 5.29, 9.982], [9.258, 6.424, 3.274], [5.775, 3.725, 10.719], [2.793, 9.362, 8.66], [10.123, 10.064, 3.062], [9.428, 7.119, 1.041], [0.067, 7.282, 9.643], [2.156, 3.556, 4.659], [5.268, 1.183, 10.796], [7.917, 3.283, 1.157], [10.0, 1.92, 2.377], [0.988, 2.569, 9.001], [8.845, 6.192, 9.679], [3.516, 9.967, 3.666], [6.82, 10.637, 0.751], [4.485, 6.398, 0.662], [6.991, 8.572, 3.23], [1.248, 5.589, 6.708], [10.253, 2.654, 11.12], [0.519, 8.894, 0.712], [7.242, 5.774, 0.44], [3.29, 7.3, 7.23], [0.492, 6.164, 0.826], [9.116, 9.624, 8.24], [3.808, 4.954, 6.323], [9.876, 5.52, 5.645], [0.531, 9.164, 7.308], [8.358, 2.511, 7.001], [2.675, 1.369, 3.541], [6.918, 0.177, 7.595], [2.021, 10.791, 1.743], [4.285, 9.926, 0.063], [8.143, 4.124, 4.351], [2.55, 6.661, 4.782], [7.241, 6.443, 4.929], [5.292, 9.171, 7.782], [5.65, 4.407, 2.006], [4.359, 0.445, 7.977], [3.364, 2.41, 6.599], [9.45, 10.653, 0.315], [9.743, 9.466, 5.625], [3.129, 5.132, 2.613], [1.565, 0.367, 7.539], [5.24, 10.735, 5.634], [1.368, 0.225, 10.277], [5.814, 2.576, 7.618], [4.645, 0.518, 2.028], [10.132, 0.953, 5.036], [3.794, 2.686, 9.287], [2.639, 7.637, 2.441], [5.339, 6.399, 3.33]], "Si": [[3.547, 3.608, 5.455], [0.806, 0.949, 8.958], [6.74, 4.278, 0.723], [2.144, 6.364, 3.238], [3.246, 0.123, 2.71], [6.242, 7.543, 4.134], [10.992, 4.834, 6.588], [4.203, 9.603, 5.08], [5.479, 10.686, 7.241], [8.279, 6.901, 11.034], [10.416, 6.075, 2.046], [1.926, 9.915, 7.365], [10.39, 10.576, 4.606], [4.582, 2.615, 10.773], [0.761, 7.483, 11.111], [8.696, 5.659, 4.549], [10.117, 6.539, 8.745], [4.013, 8.29, 8.291], [4.308, 2.054, 7.882], [7.234, 1.801, 7.878], [3.534, 6.588, 10.505], [2.707, 6.145, 6.296], [10.057, 8.988, 7.164], [4.591, 5.72, 2.073], [9.555, 3.084, 1.377], [5.272, 11.017, 0.62]], "Y": [[9.797, 2.819, 8.942], [1.207, 1.593, 5.341], [8.34, 9.327, 1.705], [11.047, 0.557, 0.947], [8.177, 10.623, 9.826], [1.159, 9.103, 2.879]]}}, "structure_relaxed_by_dft": {"cubic_cell_side_angstrom": 11.108, "positions_angstrom": {"Mg": [[2.072, 3.579, 10.151], [9.165, 2.664, 5.257], [6.225, 4.372, 4.01], [2.412, 9.756, 10.866], [3.265, 3.056, 2.753]], "O": [[5.043, 8.175, 5.058], [0.531, 6.4, 3.172], [10.418, 4.97, 8.116], [9.787, 7.317, 7.331], [10.28, 0.772, 8.778], [4.694, 3.295, 4.337], [10.933, 3.216, 6.216], [7.689, 8.332, 10.774], [7.76, 1.834, 9.354], [4.558, 7.338, 9.463], [2.362, 7.651, 10.732], [2.929, 9.611, 6.098], [3.307, 2.901, 0.66], [0.845, 10.488, 4.629], [10.074, 4.468, 1.966], [2.888, 5.24, 9.983], [9.217, 6.444, 3.251], [5.725, 3.676, 10.67], [2.777, 9.314, 8.633], [10.057, 10.016, 3.024], [9.388, 7.061, 1.004], [0.062, 7.237, 9.568], [2.123, 3.564, 4.6], [5.176, 1.147, 10.69], [7.899, 3.238, 1.162], [9.996, 1.886, 2.369], [0.96, 2.56, 8.936], [8.784, 6.128, 9.614], [3.506, 9.91, 3.644], [6.804, 10.627, 0.713], [4.516, 6.397, 0.7], [6.93, 8.559, 3.21], [1.308, 5.528, 6.719], [10.249, 2.697, 11.07], [0.503, 8.815, 0.715], [7.208, 5.709, 0.44], [3.319, 7.262, 7.219], [0.485, 6.072, 0.781], [9.047, 9.565, 8.198], [3.849, 4.937, 6.226], [9.928, 5.503, 5.568], [0.512, 9.088, 7.259], [8.298, 2.584, 6.982], [2.632, 1.349, 3.511], [6.878, 0.244, 7.565], [2.015, 10.705, 1.712], [4.275, 9.823, 0.064], [8.108, 4.152, 4.353], [2.523, 6.674, 4.776], [7.297, 6.521, 4.999], [5.29, 9.154, 7.76], [5.626, 4.348, 2.004], [4.307, 0.455, 7.925], [3.288, 2.412, 6.56], [9.424, 10.588, 0.3], [9.659, 9.406, 5.579], [3.145, 5.119, 2.63], [1.523, 0.351, 7.497], [5.218, 10.699, 5.596], [1.349, 0.215, 10.22], [5.735, 2.614, 7.581], [4.625, 0.513, 1.999], [10.038, 0.948, 5.019], [3.71, 2.687, 9.243], [2.691, 7.622, 2.427], [5.405, 6.308, 3.373]], "Si": [[3.521, 3.579, 5.396], [0.77, 0.941, 8.908], [6.705, 4.215, 0.721], [2.166, 6.361, 3.225], [3.228, 0.108, 2.685], [6.251, 7.52, 4.162], [10.993, 4.795, 6.549], [4.186, 9.551, 5.058], [5.456, 10.666, 7.205], [8.218, 6.85, 10.966], [10.37, 6.055, 2.029], [1.905, 9.85, 7.332], [10.305, 10.526, 4.571], [4.507, 2.59, 10.715], [0.757, 7.416, 11.039], [8.684, 5.684, 4.547], [10.049, 6.496, 8.68], [4.025, 8.262, 8.282], [4.235, 2.064, 7.844], [7.169, 1.872, 7.855], [3.564, 6.558, 10.487], [2.741, 6.123, 6.271], [9.98, 8.932, 7.114], [4.614, 5.695, 2.099], [9.541, 3.069, 1.39], [5.242, 10.948, 0.591]], "Y": [[9.738, 2.848, 8.905], [1.184, 1.578, 5.307], [8.282, 9.281, 1.673], [11.023, 0.514, 0.957], [8.159, 10.634, 9.764], [1.134, 9.027, 2.876]]}}, "run_times": ["melt and quench on the learned potential PET-MAD-S 1.6 (with VASP's single points, to correct its pressure), 6 runs (98 to 103 atoms): 7,668 to 8,229 s each on 4 vCPUs (AMD EPYC).", "r²SCAN+rVV10 relaxation in VASP, 6 runs (98 to 103 atoms): 301 to 908 s each on 16 vCPUs (AMD EPYC, Intel Xeon).", "r²SCAN response to a field in VASP, 4 runs (98 to 100 atoms): 1,310 to 2,576 s each on 16 vCPUs (AMD EPYC).", "r²SCAN response to a field in VASP (again, by damped steps, as the Born charges had missed their sum rule) (98 atoms): 2,973 s on 16 vCPUs (AMD EPYC).", "r²SCAN+rVV10 force constants in VASP, 4 runs (98 to 100 atoms): 659 to 841 s each on 16 vCPUs (AMD EPYC).", "r²SCAN+rVV10 elastic constants in VASP, 6 runs (98 to 103 atoms): 738 to 1,016 s each on 16 vCPUs (AMD EPYC, Intel Xeon).", "HSE06 levels in VASP, 4 runs (98 to 100 atoms): 100 to 191 s each on 16 vCPUs (AMD EPYC, Intel Xeon).", "r²SCAN optical spectrum in VASP, 4 runs (98 to 100 atoms): 357 to 880 s each on 16 vCPUs (AMD EPYC, Intel Xeon)."]}